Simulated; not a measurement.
{"series": "Guests put into the same voids of amorphous Hf₄₁Si₁₁N₄₈, in which only the guest changes", "guest": "Ti", "host": "amorphous Hf₄₁Si₁₁N₄₈", "what": "One extra Ti atom, put in turn into each cell's roomiest void and the roomiest that lies 4.5 Å or more from that, and the lowest way that was found out of the place in which it comes to rest. That can be the site of a host atom, which it has pushed away. These are single hops, often uphill or with neighbours moving too, and not a path across the film.", "method": "Plane-wave PAW DFT in our DFT code, in neutral cells at the host's own lattice, with a Gaussian smearing of 0.1 eV and no vibrational terms. r²SCAN relaxed the atoms to about 0.025 eV/Å, and ran climbing-image elastic bands to 0.06, at the one k-point (¼, ¼, ¼) and without the program's default test that a top has only one unstable direction. Its energies are single points with a search for lower electronic states, on a shifted 2×2×2 mesh, with a smooth cutoff centred on 510 eV, and are extrapolated to no smearing. PBEsol and RPBE have the same structures, scaled to the host's volume in that functional, with no relaxation or search of their own, so a very low barrier can come out negative. They start from r²SCAN's state, or for a foreign guest from V to Ni afresh, with a moment on it.", "search": "The learned potential PET-MAD-S 1.6 let the guest fall, up to six times, to any lower state that it found within 2 Å or behind a barrier under 0.3 eV. It then pulled it in up to 16 directions until it rested in a well 2 Å or more away, and relaxed up to six of those paths. r²SCAN ran up to four of the lowest. From r²SCAN's start, another learned potential then made bands to up to 32 points around the guest, and r²SCAN ran up to three of the lowest. Where r²SCAN met a lower start, both searches proposed again from there, for up to six rounds in all. r²SCAN's lowest band from the last start that moves the guest 1.8 Å or more is given, with any that ends in a well preferred.", "definitions": "The solution energy is the cell's with the guest, less the host's and that of an atom of the guest's element. Where the host relaxed to a lower state once the guest was taken out, that state is the reference (host_settled_by_eV). The barrier is the path's top over its start, and the top over the element is the sum of those two. Any settling of the glass along the path counts in its top and end. An element's reference is its crystal, relaxed in each functional: hexagonal close-packed Ti. A rate is (kT/h) exp(−barrier/kT), with that prefactor assumed, for a guest that is already at the start. It ignores the hop back, and so is no rate of diffusion. Neighbours lie within 0.45 Å of the sum of the two covalent radii. Charges and volumes are Bader's, and are null where the program warned of unstable basins at or beside the guest, and for Be, whose charges proved erratic. Moments are Hirshfeld's, and in a host that is otherwise no magnet a small one on the cell alone may be an artefact. atoms_near lists those within 3.6 Å of the guest, by their x, y and z from it in Å. band is at the one k-point, and gives each image's distance of the guest from its start in Å, and its energy in eV. Of the other bands, an unfinished one was usually stopped as too high, so its top is no saddle, and one to no well ends under 0.05 eV below its top. band's_warnings are the program's own codes. estimated_change_at_a_relaxed_volume_eV comes from the pressures and the bulk modulus, and isn't included in any value.", "lab_check": "This missed its check. It rests on three loose measurements of Cu's activation energy, with a mark of 25% on average. The last probably includes the energy of solution, and our mean top over the element is 58% under it. We found no value that we could use for amorphous Ta–N, Ta–Si–N, Ti–Si–N, W–N or a carbide. In 32 scored cases in metallic glasses the same barrier was on average 53% off, and too low in all. So these single hops' barriers and rates shouldn't be taken for those of long-range diffusion. No solution energy was checked.", "known_errors": "Sites differ, so in nitrides and carbides a case's mean solution energy has a standard error of about 0.24 eV (34% of its typical size), and its mean barrier one of 0.23 eV (18%). In other hosts those are 0.16 eV (26%) and 0.18 eV (16%). A missed path leaves a barrier too high, and a missed site leaves a solution energy too high and usually its barrier too low. A settling of the glass that no run exposed counts as binding, and leaves a solution energy too low. The later rounds of the search lowered the first round's top by over 0.1 eV in 161 of 791 voids. In 5% of hops the motion across the top is chiefly the host's, so the barrier of the guest's own step may differ. In 15 cases, a search twice as hard from another seed moved 90 solution energies by a mean of 0.24 eV (31% of their mean size): 22 down and 14 up by over 0.1 eV, and at worst by 2.0. It moved 88 barriers by a mean of 0.29 eV (22% of their mean size): 22 down and 24 up by over 0.1 eV, and at worst by 2.5. It moved those 15 cases' mean barriers by a mean of 0.16 eV (12% of their mean size). Going from the one k-point to the mesh moved 1309 barriers of voids and vacancies by a mean of 0.05 eV (5% of their mean size), and a 3×3×3 mesh then moved 16 voids' barriers by a mean of 0.02 eV (1% of their mean size). VASP's r²SCAN, on the same structures, differed from 23 barriers by a mean of 0.005 eV (0.5% of their mean size). The test of a top's order left 13 voids' barriers unchanged, 12 of them in metallic glasses. Three more, in trial cells of nitrides, gave no comparison, as the repeat found a lower start. No larger cell was tried.", "the_host": {"cells": "3 periodic cells with no surface, chosen from four or five for a low energy and no strong Bragg peak, though so small a cell can be partly ordered or demixed. Learned potentials quenched them from the melt (NEP89, under 1 GPa, at about 600 K/ps; PET-MAD-S 1.6 at about 300 K/ps), with springs to keep hot anions from pairing. The learned PET-MAD-S 1.6 annealed each briefly and kept whichever of 430 or more local disturbances, swaps of unlike atoms among them, lowered it, and r²SCAN relaxed it to about zero stress. Such a glass can still settle further, and a deposited film can be more porous, less pure or crystalline.", "atoms_in_a_cell": {"Hf": 46, "N": 54, "Si": 12}, "in_r²SCAN_without_spin": {"density_g_cm3": 9.89, "one_cell's_rough_bulk_modulus_GPa": 170, "states_at_the_Fermi_level_per_eV_and_atom": 0.15, "mean_Bader_charges_e": {"Hf": 2.19, "N": -1.85, "Si": -0.09}}}, "over_the_voids": {"solution_energy_eV": {"count": 6, "mean": {"r²SCAN": -0.12, "PBEsol": -0.62, "RPBE": 0.03}, "r²SCAN's_range": [-0.65], "r²SCAN's_standard_error": 0.17, "methods'_agreement_beyond_0.05_eV": {"on_each_member's_sign": {"agree": 4, "disagree": 2}, "on_each_pair's_order": {"agree": 12, "disagree": 2, "too_close_to_tell": 1}}}, "barrier_eV": {"count": 6, "mean": {"r²SCAN": 1.26, "PBEsol": 1.21, "RPBE": 1.16}, "r²SCAN's_range": [0.8, 1.77], "r²SCAN's_standard_error": 0.14, "methods'_agreement_beyond_0.05_eV": {"on_each_member's_sign": {"agree": 6, "disagree": 0}, "on_each_pair's_order": {"agree": 11, "disagree": 3, "too_close_to_tell": 1}}}, "top_over_the_element_eV": {"count": 6, "mean": {"r²SCAN": 1.14, "PBEsol": 0.6, "RPBE": 1.19}, "r²SCAN's_range": [0.62], "r²SCAN's_standard_error": 0.16, "methods'_agreement_beyond_0.05_eV": {"on_each_member's_sign": {"agree": 6, "disagree": 0}, "on_each_pair's_order": {"agree": 13, "disagree": 2}}}}, "voids": [{"cell": 1, "solution_energy_eV": {"r²SCAN": -0.29, "PBEsol": -0.69, "RPBE": -0.14}, "barrier_eV": {"PBEsol": 1.32, "RPBE": 1.24}, "top_over_the_element_eV": {"PBEsol": 0.63, "RPBE": 1.1}, "end_over_start_eV": {"PBEsol": 0.75, "RPBE": 0.83}, "log10_of_the_hop's_rate_per_s": {"100 °C": {"r²SCAN": -5.4, "PBEsol": -5.0, "RPBE": -3.8, "spread": 1.6}, "400 °C": {"r²SCAN": 3.0, "PBEsol": 3.3, "RPBE": 3.9, "spread": 0.9}}, "in_r²SCAN": {"start's_distance_from_the_void_Å": 1.9, "at_the_start": {"neighbours": {"Hf": {"count": 6, "shortest_Å": 2.73, "mean_Å": 2.94}, "N": {"count": 5, "shortest_Å": 1.95, "mean_Å": 2.09}}, "charge_e": 1.71, "volume_Å³": 9.2, "moment_μB": 0.2, "cell's_moment_μB": 0.7}, "host_atoms_displaced_over_1_Å_at_the_start": {"Si": 1}, "rise_in_the_cell's_pressure_on_insertion_GPa": 0.95, "estimated_change_at_a_relaxed_volume_eV": {"solution_energy": -0.03, "barrier": 0.0}, "at_the_top": {"neighbours": {"Hf": {"count": 9, "shortest_Å": 2.66, "mean_Å": 3.13}, "N": {"count": 3, "shortest_Å": 2.05, "mean_Å": 2.1}}, "charge_e": 1.31, "volume_Å³": 11.5, "moment_μB": 0.4, "cell's_moment_μB": 0.2, "moment's_size_in_each_method_μB": {"r²SCAN": 0.4, "PBEsol": 0.0, "RPBE": 0.0}, "atoms_near": "N -1.26 1.52 -0.53; N 0.10 -2.05 -0.21; N -1.67 -0.40 1.37; Hf -1.15 1.65 1.74; Hf 0.98 2.55 -0.91; N 0.64 0.96 2.65; Hf -1.01 -2.33 1.53; N 2.63 -0.51 1.32; Hf 0.69 -2.06 -2.23; Hf 1.99 -2.36 0.62; N -0.76 -0.80 -3.02; Hf -1.53 1.20 -2.62; Si 1.81 0.77 -2.72; Hf -3.33 0.41 -0.18; Hf 2.40 1.65 1.70; Hf 3.33 0.09 -0.77; N 2.61 -1.96 -1.29"}, "moving_most_across_the_top": "the guest", "at_the_end": {"neighbours": {"Hf": {"count": 9, "shortest_Å": 2.6, "mean_Å": 3.08}, "N": {"count": 5, "shortest_Å": 2.12, "mean_Å": 2.26}}, "charge_e": 1.22, "volume_Å³": 11.0, "moment_μB": 0.0}, "jump_Å": 2.32, "neighbours_left_behind": 4, "other_atoms_that_moved_over_1_Å": ["N 1.0"], "band": [[0.0, 0.0], [0.0, 0.06], [0.3, 0.41], [0.9, 0.5], [1.0, 0.57], [1.0, 0.49], [1.2, 0.75], [1.7, 1.31], [2.1, 1.01], [2.3, 0.88]], "other_bands'_tops_eV": ["1.34", "1.34", "1.43 (unfinished)", "1.50 (unfinished)", "1.59 (unfinished)", "1.92 (unfinished)"], "moved_with_spin": false, "rise_in_the_cell's_pressure_from_start_to_top_GPa": 0.0}}, {"cell": 1, "doubts": ["Some of these results are doubtful; see the notes after them."], "solution_energy_eV": {"r²SCAN": -0.65, "PBEsol": -1.05, "RPBE": -0.58}, "barrier_eV": {"r²SCAN": 1.77, "PBEsol": 1.6, "RPBE": 1.82}, "top_over_the_element_eV": {"r²SCAN": 1.11, "PBEsol": 0.56, "RPBE": 1.24}, "end_over_start_eV": {"r²SCAN": 1.75, "PBEsol": 1.65, "RPBE": 1.86}, "log10_of_the_hop's_rate_per_s": {"100 °C": {"r²SCAN": -11.0, "PBEsol": -8.7, "RPBE": -11.7, "spread": 3.0}, "400 °C": {"r²SCAN": -0.1, "PBEsol": 1.2, "RPBE": -0.5, "spread": 1.7}}, "in_r²SCAN": {"start's_distance_from_the_void_Å": 0.3, "at_the_start": {"neighbours": {"Hf": {"count": 8, "shortest_Å": 2.94, "mean_Å": 3.15}, "N": {"count": 5, "shortest_Å": 2.02, "mean_Å": 2.19}, "Si": {"count": 1, "shortest_Å": 2.63, "mean_Å": 2.63}}, "charge_e": 1.73, "volume_Å³": 9.0, "moment_μB": 0.0}, "host_atoms_displaced_over_1_Å_at_the_start": {"Hf": 1, "N": 1}, "rise_in_the_cell's_pressure_on_insertion_GPa": 0.6, "estimated_change_at_a_relaxed_volume_eV": {"solution_energy": -0.01, "barrier": 0.01}, "at_the_top": {"neighbours": {"Hf": {"count": 7, "shortest_Å": 2.67, "mean_Å": 3.18}, "N": {"count": 2, "shortest_Å": 2.0, "mean_Å": 2.0}, "Si": {"count": 2, "shortest_Å": 2.46, "mean_Å": 2.69}}, "charge_e": 1.3, "volume_Å³": 11.2, "moment_μB": 0.6, "cell's_moment_μB": 1.0, "moment's_size_in_each_method_μB": {"r²SCAN": 0.6, "PBEsol": 0.2, "RPBE": 0.4}}, "moving_most_across_the_top": "the guest", "at_the_end": {"neighbours": {"Hf": {"count": 7, "shortest_Å": 2.59, "mean_Å": 3.21}, "N": {"count": 3, "shortest_Å": 1.97, "mean_Å": 2.16}, "Si": {"count": 2, "shortest_Å": 2.58, "mean_Å": 2.63}}, "charge_e": 1.23, "volume_Å³": 11.1, "moment_μB": 0.0, "cell's_moment_μB": 0.4}, "jump_Å": 2.0, "neighbours_left_behind": 6, "other_atoms_that_moved_over_1_Å": ["N 1.5"], "band": [[0.0, 0.0], [0.0, 0.05], [0.1, 0.04], [0.1, 0.06], [0.2, 0.17], [0.4, 0.41], [0.6, 0.87], [1.1, 1.59], [1.5, 1.8], [1.7, 1.76], [2.0, 1.72]], "other_bands'_tops_eV": ["1.83", "1.93", "2.13", "2.13 (unfinished)", "3.30 (unfinished)"], "moved_with_spin": false, "rise_in_the_cell's_pressure_from_start_to_top_GPa": -0.44}, "notes_on_the_results": {"doubts": ["The end lies under 0.05 eV below the top, on the band or in the single points, so the guest may fall straight back."]}}, {"cell": 2, "barrier_eV": {"PBEsol": 1.2, "RPBE": 1.22}, "end_over_start_eV": {"PBEsol": 1.0, "RPBE": 0.71}, "log10_of_the_hop's_rate_per_s": {"100 °C": {"r²SCAN": -6.6, "PBEsol": -3.3, "RPBE": -3.6, "spread": 3.3}, "400 °C": {"r²SCAN": 2.4, "PBEsol": 4.2, "RPBE": 4.0, "spread": 1.8}}, "in_r²SCAN": {"start's_distance_from_the_void_Å": 1.2, "at_the_start": {"neighbours": {"Hf": {"count": 6, "shortest_Å": 2.73, "mean_Å": 3.01}, "N": {"count": 4, "shortest_Å": 2.03, "mean_Å": 2.08}}, "charge_e": 1.49, "volume_Å³": 11.1, "moment_μB": 0.0}, "host_atoms_displaced_over_1_Å_at_the_start": {}, "rise_in_the_cell's_pressure_on_insertion_GPa": 0.33, "estimated_change_at_a_relaxed_volume_eV": {"solution_energy": 0.0, "barrier": -0.01}, "at_the_top": {"neighbours": {"Hf": {"count": 9, "shortest_Å": 2.67, "mean_Å": 3.32}, "N": {"count": 5, "shortest_Å": 2.06, "mean_Å": 2.23}}, "charge_e": 1.57, "volume_Å³": 11.0, "moment_μB": 0.2, "cell's_moment_μB": 0.1, "atoms_near": "N 1.72 -0.20 1.12; N -1.74 -0.88 -0.73; N -1.24 0.94 1.50; N 0.16 -2.02 0.76; Hf -2.49 0.97 -0.18; N -1.11 1.72 -1.75; Hf 0.18 -0.48 2.68; Hf -0.54 -2.62 -1.31; N 2.07 1.85 -1.14; Hf 2.24 -2.19 0.29; N 1.55 -2.42 -1.62; Hf 3.23 0.84 0.26"}, "moving_most_across_the_top": "the guest", "at_the_end": {"neighbours": {"Hf": {"count": 5, "shortest_Å": 2.64, "mean_Å": 2.98}, "N": {"count": 5, "shortest_Å": 1.89, "mean_Å": 2.08}, "Si": {"count": 1, "shortest_Å": 2.8, "mean_Å": 2.8}}, "charge_e": 1.75, "volume_Å³": 9.0, "moment_μB": 0.0}, "jump_Å": 2.38, "neighbours_left_behind": 6, "other_atoms_that_moved_over_1_Å": ["Hf 1.3"], "band": [[0.0, 0.0], [0.1, 0.16], [0.5, 0.26], [0.7, 0.25], [0.6, 0.3], [0.6, 0.68], [1.1], [1.3, 1.4], [1.6, 1.37], [2.0, 1.23], [2.4, 1.04]], "other_bands'_tops_eV": ["1.40", "1.68", "1.70 (unfinished)", "1.71 (unfinished)", "1.93 (unfinished)"], "moved_with_spin": false, "rise_in_the_cell's_pressure_from_start_to_top_GPa": 0.3}}, {"cell": 2, "solution_energy_eV": {"r²SCAN": 0.3, "PBEsol": 0.17}, "barrier_eV": {"r²SCAN": 1.1, "PBEsol": 0.95, "RPBE": 1.04}, "top_over_the_element_eV": {"r²SCAN": 1.4, "PBEsol": 1.12, "RPBE": 1.37}, "end_over_start_eV": {"r²SCAN": -0.01, "PBEsol": -0.05, "RPBE": -0.1}, "log10_of_the_hop's_rate_per_s": {"100 °C": {"r²SCAN": -1.9, "PBEsol": 0.0, "RPBE": -1.2, "spread": 1.9}, "400 °C": {"r²SCAN": 4.9, "PBEsol": 6.0, "RPBE": 5.3, "spread": 1.1}}, "in_r²SCAN": {"start's_distance_from_the_void_Å": 1.6, "at_the_start": {"neighbours": {"Hf": {"count": 7, "shortest_Å": 2.69, "mean_Å": 3.08}, "N": {"count": 3, "shortest_Å": 1.89, "mean_Å": 1.99}, "Si": {"count": 1, "shortest_Å": 2.6, "mean_Å": 2.6}}, "charge_e": 1.12, "volume_Å³": 12.2, "moment_μB": 0.0, "atoms_near": "N 0.30 -1.47 -1.15; N 0.65 1.50 -1.11; N 0.46 -0.87 1.84; Si -0.66 1.18 -2.23; Hf 1.86 -1.91 0.34; Hf -2.63 1.22 -0.07; Hf 2.66 0.84 -0.79; Hf -1.34 0.07 2.78; Hf -1.95 -1.93 -1.52; Hf 1.87 0.65 2.45; Si -0.39 2.85 1.77; N 0.20 1.78 3.03; N -3.14 0.28 1.72"}, "host_atoms_displaced_over_1_Å_at_the_start": {"N": 2, "Si": 2}, "rise_in_the_cell's_pressure_on_insertion_GPa": 2.69, "estimated_change_at_a_relaxed_volume_eV": {"solution_energy": -0.21, "barrier": 0.08}, "at_the_top": {"neighbours": {"Hf": {"count": 7, "shortest_Å": 2.64, "mean_Å": 3.1}, "N": {"count": 4, "shortest_Å": 1.88, "mean_Å": 2.13}, "Si": {"count": 1, "shortest_Å": 2.46, "mean_Å": 2.46}}, "charge_e": 1.38, "volume_Å³": 10.7, "moment_μB": 0.1, "cell's_moment_μB": 0.3}, "moving_most_across_the_top": "N, 1.9 Å from the guest", "at_the_end": {"neighbours": {"Hf": {"count": 6, "shortest_Å": 2.89, "mean_Å": 3.11}, "N": {"count": 4, "shortest_Å": 2.01, "mean_Å": 2.16}, "Si": {"count": 2, "shortest_Å": 2.56, "mean_Å": 2.71}}, "charge_e": 1.5, "volume_Å³": 10.1, "moment_μB": 0.0}, "jump_Å": 2.4, "neighbours_left_behind": 5, "other_atoms_that_moved_over_1_Å": ["Hf 2.5", "Si 1.1"], "band": [[0.0, 0.0], [0.2, 0.42], [0.6, 0.31], [0.7, 0.39], [1.3, 0.61], [1.6, 1.09], [1.7, 0.93], [1.6, 0.55], [1.6, 0.63], [1.8, 0.55], [2.4, -0.1]], "other_bands'_tops_eV": ["1.14", "1.48", "1.76 (unfinished)", "2.49 (unfinished)"], "moved_with_spin": false, "rise_in_the_cell's_pressure_from_start_to_top_GPa": -0.53}}, {"cell": 3, "solution_energy_eV": {"r²SCAN": -0.47, "PBEsol": -1.3, "RPBE": -0.14}, "barrier_eV": {"r²SCAN": 1.08, "RPBE": 0.96}, "top_over_the_element_eV": {"r²SCAN": 0.62, "PBEsol": 0.05, "RPBE": 0.82}, "end_over_start_eV": {"r²SCAN": 0.71, "PBEsol": 0.95, "RPBE": 0.53}, "log10_of_the_hop's_rate_per_s": {"100 °C": {"r²SCAN": -1.7, "PBEsol": -5.5, "RPBE": 0.0, "spread": 5.5}, "400 °C": {"r²SCAN": 5.0, "PBEsol": 3.0, "RPBE": 6.0, "spread": 3.0}}, "host_settled_by_eV": {"r²SCAN": 0.12}, "in_r²SCAN": {"start's_distance_from_the_void_Å": 0.2, "at_the_start": {"neighbours": {"Hf": {"count": 8, "shortest_Å": 2.8, "mean_Å": 3.17}, "N": {"count": 4, "shortest_Å": 2.01, "mean_Å": 2.21}, "Si": {"count": 1, "shortest_Å": 2.65, "mean_Å": 2.65}}, "charge_e": 1.4, "volume_Å³": 10.7, "moment_μB": 0.0, "cell's_moment_μB": 0.4}, "host_atoms_displaced_over_1_Å_at_the_start": {}, "rise_in_the_cell's_pressure_on_insertion_GPa": -1.35, "estimated_change_at_a_relaxed_volume_eV": {"solution_energy": -0.03, "barrier": -0.02}, "at_the_top": {"neighbours": {"Hf": {"count": 8, "shortest_Å": 2.66, "mean_Å": 3.1}, "N": {"count": 3, "shortest_Å": 1.89, "mean_Å": 2.03}, "Si": {"count": 1, "shortest_Å": 2.92, "mean_Å": 2.92}}, "charge_e": 1.34, "volume_Å³": 11.1, "moment_μB": 0.3, "cell's_moment_μB": 0.8, "moment's_size_in_each_method_μB": {"r²SCAN": 0.4, "PBEsol": 0.0, "RPBE": 0.3}}, "moving_most_across_the_top": "N, 3.1 Å from the guest", "at_the_end": {"neighbours": {"Hf": {"count": 8, "shortest_Å": 2.78, "mean_Å": 3.12}, "N": {"count": 4, "shortest_Å": 1.92, "mean_Å": 2.11}, "Si": {"count": 1, "shortest_Å": 2.8, "mean_Å": 2.8}}, "charge_e": 1.55, "volume_Å³": 10.0, "moment_μB": 0.0}, "jump_Å": 2.18, "neighbours_left_behind": 4, "other_atoms_that_moved_over_1_Å": ["Hf 1.3"], "band": [[0.0, 0.0], [0.1, 0.07], [0.2, 0.35], [0.5, 0.85], [0.9, 1.22], [1.3, 1.18], [1.4, 1.19], [2.0], [2.2, 0.83]], "other_bands'_tops_eV": ["1.29", "2.13 (unfinished)", "2.17 (unfinished)", "2.29 (unfinished)", "2.35 (unfinished)"], "moved_with_spin": false, "rise_in_the_cell's_pressure_from_start_to_top_GPa": 2.47}}, {"cell": 3, "solution_energy_eV": {"r²SCAN": 0.08, "PBEsol": -0.61, "RPBE": 0.23}, "barrier_eV": {"r²SCAN": 0.8, "PBEsol": 0.83, "RPBE": 0.68}, "top_over_the_element_eV": {"r²SCAN": 0.88, "PBEsol": 0.22, "RPBE": 0.91}, "end_over_start_eV": {"r²SCAN": 0.43, "PBEsol": 0.91, "RPBE": 0.38}, "log10_of_the_hop's_rate_per_s": {"100 °C": {"r²SCAN": 2.0, "PBEsol": 1.7, "RPBE": 3.7, "spread": 2.0}, "400 °C": {"r²SCAN": 7.1, "PBEsol": 7.0, "RPBE": 8.1, "spread": 1.1}}, "host_settled_by_eV": {"r²SCAN": 0.12}, "in_r²SCAN": {"start's_distance_from_the_void_Å": 1.2, "at_the_start": {"neighbours": {"Hf": {"count": 8, "shortest_Å": 2.87, "mean_Å": 3.12}, "N": {"count": 5, "shortest_Å": 2.12, "mean_Å": 2.2}}, "charge_e": 1.45, "volume_Å³": 10.4, "moment_μB": 1.0, "cell's_moment_μB": 2.0, "moment's_size_in_each_method_μB": {"r²SCAN": 1.0, "PBEsol": 0.0, "RPBE": 0.4}}, "host_atoms_displaced_over_1_Å_at_the_start": {}, "rise_in_the_cell's_pressure_on_insertion_GPa": 0.16, "estimated_change_at_a_relaxed_volume_eV": {"solution_energy": 0.0, "barrier": -0.01}, "at_the_top": {"neighbours": {"Hf": {"count": 8, "shortest_Å": 2.82, "mean_Å": 3.17}, "N": {"count": 3, "shortest_Å": 1.94, "mean_Å": 2.09}, "Si": {"count": 1, "shortest_Å": 2.89, "mean_Å": 2.89}}, "charge_e": 1.39, "volume_Å³": 11.1, "moment_μB": 0.4, "cell's_moment_μB": 1.0, "moment's_size_in_each_method_μB": {"r²SCAN": 0.4, "PBEsol": 0.0, "RPBE": 0.2}, "atoms_near": "N 1.82 -0.43 0.52; N -0.90 -1.82 0.36; N -1.63 0.81 -1.33; Hf -0.07 2.59 -1.12; Si -1.61 1.43 1.93; N 0.85 1.23 -2.48; Hf 1.03 -2.48 1.12; Hf -2.75 -1.00 -0.64; N -2.72 0.20 1.29; Hf 0.94 0.56 2.86; N -1.50 2.64 0.63; Hf -1.61 -1.30 2.40; Hf 2.69 0.59 -1.61; Si 2.23 2.31 0.51; N -1.20 -1.79 -2.45; Hf 0.06 -0.47 -3.43; N 0.50 -1.58 3.06"}, "moving_most_across_the_top": "the guest", "at_the_end": {"neighbours": {"Hf": {"count": 6, "shortest_Å": 2.64, "mean_Å": 3.05}, "N": {"count": 2, "shortest_Å": 1.97, "mean_Å": 2.17}, "Si": {"count": 2, "shortest_Å": 2.52, "mean_Å": 2.54}}, "charge_e": null, "moment_μB": 0.0}, "jump_Å": 2.19, "neighbours_left_behind": 7, "other_atoms_that_moved_over_1_Å": ["Hf 1.0"], "band": [[0.0, 0.0], [0.2, 0.21], [0.6, 0.62], [0.9, 0.79], [1.4, 0.61], [1.5, 0.55], [1.8, 0.6], [2.1, 0.51], [2.2, 0.46]], "other_bands'_tops_eV": ["0.79", "2.32 (unfinished)", "2.80 (unfinished)"], "moved_with_spin": false, "rise_in_the_cell's_pressure_from_start_to_top_GPa": 0.28}}], "run_times": ["a search for paths on the learned potential PET-MAD-S 1.6 (113 atoms): 3,979 s on 16 vCPUs (AMD EPYC).", "r²SCAN relaxations and elastic bands in our DFT code, for a guest in a void, 19 runs (113 atoms): 41 to 227 s each on one H100.", "searches for saddles and their ends with a learned potential, and not DFT, 9 runs (113 atoms): 111 to 218 s each on one shared H100.", "a search for paths on the learned potential PET-MAD-S 1.6, 4 runs (113 atoms): 1,476 to 2,808 s each on 4 vCPUs (AMD EPYC, Intel Xeon).", "searches for lower electronic states, and single points in r²SCAN, PBEsol and RPBE, in our DFT code, 11 runs (112 to 113 atoms): 42 to 186 s each on one H100.", "r²SCAN relaxation of an element's crystal in our DFT code (2 atoms): 12 s on 8 vCPUs (AMD EPYC).", "PBEsol relaxation of an element's crystal in our DFT code (2 atoms): 8 s on 8 vCPUs (AMD EPYC).", "RPBE relaxation of an element's crystal in our DFT code (2 atoms): 8 s on 8 vCPUs (AMD EPYC)."]}